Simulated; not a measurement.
{"formula": "Na3NpHf2N6", "space_group": "C2/m", "property": "refractive index and optical absorption", "method": {"name": "r²SCAN by independent particles, moved to HSE06's gap, without excitons, local fields, phonons or spin–orbit coupling", "program": "dft", "known_error": "In our tests on 54 crystals with direct gaps over 1.2 eV, it missed the refractive index measured below the gap by 3% on average, while Abbe numbers were about a quarter too high, and absorption near the edge was often only half the measured."}, "notes": ["The onsets share the error of HSE06's gap. In our three tests on gaps that end in an empty f level, HSE06 without spin–orbit coupling lay 0 to 1.1 eV above the measured optical gap.", "The remaining notes are on the crystal's structure and ground state.", "With spin–orbit coupling a gap in r²SCAN is usually too narrow, so it needn't be nearer the real one than the gap without."], "caution": "Some of these results are doubtful; see the notes after them.", "structure": {"cell": {"a": 5.681, "b": 9.85, "c": 5.951, "beta": 108.57}, "sites": [["Na", "2a", 0, 0, 0], ["Na", "4g", 0, 0.3322, 0], ["Np", "2d", 0, 0.5, 0.5], ["Hf", "4h", 0, 0.1668, 0.5], ["N", "4i", 0.2417, 0, 0.6895], ["N", "8j", 0.2247, 0.3388, 0.6909]], "relaxed_in": "r²SCAN", "starting_structure": "a calculated one from the Alexandria database"}, "values": {"refractive_index_at_long_wavelengths": 2.62, "electronic_permittivity": 6.88, "refractive_index_at_589_nm": 3.02, "refractive_index_at_589_nm_by_polarisation": {"perpendicular to the ab plane": 2.65, "along a": 3.18, "along b": 3.21}, "birefringence_at_long_wavelengths": 0.567, "birefringence_at_589_nm": 0.556, "abbe_number": null, "onset_of_direct_absorption_at_1_per_μm_eV": 2.11, "onset_above_band_gap_eV": 0.14, "onset_of_direct_absorption_at_10_per_μm_eV": 2.66, "direct_absorption_at_589_nm_per_μm": 0.79, "efficiency_of_an_ideal_solar_cell_0.5_μm_thick_by_direct_absorption_percent": 16.6}, "ground_state": {"method": "r²SCAN", "program": "dft", "energy_above_hull_meV_per_atom": 29, "magnetic_order": "none"}, "notes_on_the_results": {"notes": ["Every transition is moved up by 1.25 eV, which makes the least direct gap 2.07 eV, as in HSE06. The band gap in HSE06 is 1.97 eV, and without phonons nothing is absorbed between the two.", "The transition across r²SCAN's least direct gap, at Γ, is forbidden or nearly so: its Kane energy 2|p|²/m is under 0.01 eV. No transition at that point up to 3.0 eV higher has a mean Kane energy of 1 eV.", "Some polarisation reaches 1 per μm at 2.09 eV, and at 2.56 eV all of them do, a spread of 0.47 eV. The first polarisation lies nearly perpendicular to the ab plane and the last along b, 90° apart. In between, the strongest absorption falls back to 0.39 per μm, at 2.50 eV.", "Up to 9 eV, the mean ε₂, smoothed by 0.1 eV, has 6 peaks, of which the lowest in energy and the most prominent are 0.65 at 2.2 eV, 5.9 at 2.9 eV, 6.3 at 4.3 eV and 10 at 5.2 eV.", "Light of 589 nm lies above the direct gap, so the index there is the real part of a complex one, which we haven't tested and which can change fast with the wavelength. The mean index rises by 0.4741 from 656 to 486 nm, for an Abbe number of 4.3, which doesn't count, since the crystal absorbs at or near those wavelengths.", "Sunlight (AM1.5G) offers 15.2 mA/cm² above the band gap of 1.97 eV, of which a film 500 nm thick on a mirror, with no reflection at its front, absorbs 10.9 by direct transitions. With only the radiative loss of a perfect absorber with that gap, a film's efficiency would be 16.6%. That is as uncertain as the absorption near the edge.", "The shift exceeds the gap that it corrects, so the strength of the absorption near the edge is uncertain. With an empty 5f shell, the real absorption can begin far under HSE06's gap. UO₃'s begins about 1 eV under it (Wei et al., Chem. Sci. 16, 6744, 2025), and uranyl salts absorb from 2.5 eV (Skrodzki et al., Sci. Rep. 8, 11629, 2018), though our HSE06 gives UO₂F₂ a gap of 5.0 eV. If p, d or f levels of Np form a band edge, spin–orbit coupling mixes them, which can brighten a weak or forbidden transition, though not one that parity forbids, and can shrink the spread between polarisations. r²SCAN misplaces the f levels of Np, so the transitions from or to them are unreliable.", "Spin–orbit coupling, which is left out, narrows the least direct gap by 0.11 eV, and may move the onsets by as much.", "The remaining notes are on the crystal's structure and ground state.", "At its size, the gap in r²SCAN is typically 20 to 40% too narrow, by our tests, and can be under half the real one."]}, "run_times": {"this_property": ["HSE06 single point with band energies (12 atoms, 100 k-points, bands at 6 k-points): 1.9 min on 16 vCPUs (AMD EPYC).", "r²SCAN single point with independent-particle optics, 2 runs (12 atoms, 6×6×6 k-mesh): 54 s (1 k-point for the optics, 38 empty bands) and 32 min (58 empty bands, k·p interpolation between the k-points) on 4 vCPUs (Intel Xeon).", "Together these used 2.7 vCPU-hours."]}}